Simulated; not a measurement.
{"formula": "ScMnFe", "space_group": "Imma", "property": "surface energy and work function", "of": {"face": "(0 0 1)", "termination": "half a plane of Mn, with Sc at 0.90 Å beneath it as cut"}, "method": {"name": "r²SCAN on a slab", "program": "dft", "known_error": "In our r²SCAN tests on four faces of Fe and Ni, work functions were 0.25 to 1.0 eV too low, and Fe's mean surface energy matched measurement; other magnets' are untested."}, "notes": ["The slab was started in the crystal's magnetic order, and no other was tried at the face.", "The surface stress is rough: in our test on one face of a metal, it went from 0.8 to 1.9 N/m with the mesh and the thickness.", "The moments are sizes, for each element's outermost atoms, however deep those lie. Each is within a sphere whose radius is about 0.4 of its atom's shortest bond, so a change in that bond at the face changes the value by that alone.", "The cut leaves half of one plane on each side, and a face that ends in a whole plane can have very different values.", "The slab is bare and stoichiometric. A learned potential (PET-OMat) chose its cut and starting positions, from which r²SCAN relaxed it. A reconstruction may have been missed, and no other thickness was tried.", "The remaining notes are on the crystal's structure and ground state.", "r²SCAN puts the magnetic metals Cr, Fe and Co too low in energy beside many of their compounds, so one that has been made can seem unstable, most of all where that element is among its competing phases.", "r²SCAN can give a metal moments that are too large, or that the real one lacks, and can choose the wrong order.", "r²SCAN's large moments on Mn made several metals' volumes over 5% too large in our tests."], "caution": "The crystal's structure or ground state is in some doubt; see the notes after the results.", "structure": {"cell": {"a": 5.038, "b": 5.055, "c": 7.321}, "sites": [["Sc", "4e", 0, 0.25, 0.626], ["Mn", "4c", 0.25, 0.25, 0.25], ["Fe", "4a", 0, 0, 0]], "relaxed_in": "r²SCAN", "starting_structure": "a calculated one from the Alexandria database", "slab": {"atoms": 48, "thickness_A": 14.6, "surface_cell": {"a": 5.05, "b": 10.08, "gamma": 90.0}}}, "values": {"surface_energy_J_per_m2": 2.07, "work_function_eV": 3.14, "tensile_surface_stress_averaged_over_directions_N_per_m": 2.1, "outer_atoms_move_out_from_slab_middle_A": {"Mn": 0.01}, "moment_within_spheres_of_topmost_atoms_μB": {"Mn": 4.1, "Fe": 2.27}, "their_moment_within_spheres_in_the_crystal_μB": {"Mn": 3.19, "Fe": 2.41}}, "ground_state": {"method": "r²SCAN", "program": "dft", "energy_above_hull_meV_per_atom": 91, "magnetic_order": "antiferromagnetic"}, "notes_on_the_results": {"notes": ["The cut breaks 23.6 Sc–Mn (2.91 to 2.98 Å), 15.7 Mn–Fe (2.59 Å), 15.7 Sc–Fe (3.02 Å), 7.9 Mn–Mn (2.52 Å) and 7.9 Sc–Sc (3.11 Å) bonds per nm², for the two new faces together.", "Another cut of this face gives 1.88 J/m², as the mean of its two sides.", "The remaining notes are on the crystal's structure and ground state.", "In its magnetic order, a distortion shifts atoms by up to 0.08 Å, which is averaged out in the structure that is given."]}, "run_times": {"this_property": ["The learned potential PET-OMat, first guess at the structure, which DFT may not use (12 atoms): 12 s on 4 vCPUs (AMD EPYC).", "The learned potential PET-OMat, screening and relaxations of candidate slabs, 4 runs (at most 96 atoms): from 59 s (1 face) to 2.7 min (12 faces) on 16 vCPUs, summing to 6.3 min.", "r²SCAN relaxation in a fixed cell, 6 runs (spin-polarised, cell with vacuum): from 3.7 min (36 atoms, 40 k-points, 6 steps) to 28 min (72 atoms, 20 k-points, 6 steps) on 16 vCPUs (Intel Xeon), summing to 66 min.", "r²SCAN single point, 11 runs (spin-polarised): from 76 s (12 atoms, 1,089 k-points) to 12 min (72 atoms, 42 k-points, cell with vacuum) on 16 vCPUs, summing to 46 min.", "Together these used 32 vCPU-hours.", "These runs were for 6 cuts of its faces together."]}}